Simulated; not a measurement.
{"formula": "Ca2ZrTiN4", "space_group": "P2/m", "property": "Bader charges", "method": {"name": "r²SCAN, with Bader's analysis of the density", "program": "our DFT code", "known_error": "In our tests on over 100 crystals, our DFT code's and VASP's mean charges of an element differed by 0.01 e in the median, and by about 0.3 e at most, in perchlorates, where our DFT code's match a calculation with all the electrons."}, "notes": ["A Bader charge is not an oxidation state: in a salt it's usually smaller, and in an alloy it also counts how the atoms share the space.", "Our own script averages the atoms' charges, and gives any maximum of the density on a bond between two like atoms of a non-metal or metalloid to those atoms."], "caution": "The crystal's structure or ground state is in some doubt; see the notes after the results.", "structure": {"cell": {"a": 5.572, "b": 3.227, "c": 5.831, "beta": 108.55}, "sites": [["Ca", "1a", 0, 0, 0], ["Ca", "1e", 0.5, 0.5, 0], ["Zr", "1f", 0, 0.5, 0.5], ["Ti", "1g", 0.5, 0, 0.5], ["N", "2m", 0.2465, 0, 0.7118], ["N", "2n", 0.2719, 0.5, 0.2912]], "relaxed_in": "r²SCAN", "starting_structure": "a calculated one from the Alexandria database"}, "values": {"mean_charges_e": {"Ca": 1.42, "Zr": 2.31, "Ti": 2.06, "N": -1.8}, "mean_basin_volumes_Å3": {"Ca": 11.3, "Zr": 10.6, "Ti": 8.0, "N": 14.5}}, "ground_state": {"method": "r²SCAN", "program": "our DFT code", "energy_above_hull_meV_per_atom": 45, "magnetic_order": "none"}, "notes_on_the_results": {"notes": ["The remaining notes are on the crystal's structure and ground state.", "In r²SCAN, a gap as narrow as this crystal's is often half the real one, or less."]}, "run_times": {"this_property": ["Our DFT code, r²SCAN single point with Bader charges (8 atoms, 384 k-points): 17 s on 4 vCPUs (AMD EPYC)."]}}